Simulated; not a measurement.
{"material": "amorphous Ti₃₈Zr₃₄Ta₂₈ oxide", "nominal_atomic_percent": {"O": 68.15, "Ta": 8.92, "Ti": 12.1, "Zr": 10.83}, "how_its_cells_were_made": "The learned potential PET-MAD-S 1.6 cooled 6 melts of about 100 atoms (starting temperature 4000 to 4400 K) at 89 to 97 K/ps, with its pressure corrected to DFT's, to 45% of their starting temperature, and then to 300 K in a few ps. VASP, in r²SCAN+rVV10 without spin, then relaxed each glass's atoms and volume at 0 K. Springs kept the hot anions from pairing. So fast a quench leaves more disorder than a real glass has, and the composition may really crystallise or unmix.", "cell": "Number 3 of 6. One cell's values scatter about the glass's.", "atoms_in_the_cell": {"O": 66, "Ta": 8, "Ti": 12, "Zr": 11}, "structure": {"method": "A learned potential's quench, last relaxed in r²SCAN+rVV10 by our DFT code.", "cubic_cell_side_angstrom": 10.655, "positions_angstrom": {"O": [[6.58, 3.71, 5.83], [8.09, 1.04, 9.71], [0.38, 0.77, 3.59], [10.34, 6.91, 6.34], [8.24, 8.42, 6.95], [3.27, 8.85, 0.54], [7.69, 3.77, 3.08], [9.11, 3.86, 9.74], [9.66, 0.72, 5.76], [3.87, 6.2, 6.8], [2.59, 0.29, 1.97], [9.31, 0.11, 1.7], [9.93, 4.35, 7.06], [5.21, 3.7, 3.16], [1.55, 0.22, 6.72], [4.2, 1.72, 7.25], [2.57, 3.47, 2.99], [7.67, 8.77, 1.47], [4.05, 6.77, 9.78], [1.82, 8.5, 9.03], [5.22, 1.17, 5.23], [5.82, 8.08, 7.97], [3.47, 8.79, 7.09], [5.41, 9.82, 10.17], [6.75, 7.06, 10.3], [7.94, 2.73, 7.66], [5.64, 5.91, 1.93], [7.32, 5.68, 7.97], [7.41, 1.18, 3.63], [3.34, 3.88, 8.66], [7.47, 6.88, 3.51], [10.1, 8.87, 4.24], [6.66, 0.7, 1.24], [9.58, 6.72, 9.11], [3.07, 4.57, 0.83], [1.34, 2.86, 6.81], [1.61, 5.27, 5.22], [0.8, 8.81, 2.05], [0.92, 4.11, 10.06], [3.91, 3.58, 5.36], [0.66, 2.01, 1.11], [2.6, 1.22, 4.78], [10.56, 3.23, 4.68], [2.23, 8.05, 4.83], [5.78, 2.54, 8.77], [2.29, 6.62, 2.63], [0.08, 4.66, 1.68], [6.95, 0.42, 7.02], [5.35, 9.4, 2.68], [10.26, 1.05, 8.4], [10.49, 9.26, 7.92], [6.82, 3.19, 0.62], [8.72, 6.02, 1.07], [4.92, 1.3, 2.83], [0.79, 10.17, 10.57], [8.18, 9.23, 9.45], [1.75, 1.79, 9.21], [4.74, 6.31, 4.33], [3.28, 0.0, 8.71], [1.02, 6.63, 0.06], [8.34, 5.48, 5.35], [4.81, 9.31, 5.18], [7.56, 9.42, 4.48], [4.16, 1.73, 0.22], [1.49, 5.84, 8.01], [10.28, 6.37, 3.85]], "Ta": [[7.45, 7.53, 8.6], [3.87, 7.6, 5.55], [7.19, 6.97, 1.49], [6.13, 2.07, 6.84], [1.23, 10.46, 8.66], [6.55, 2.43, 2.34], [0.66, 1.6, 5.36], [3.68, 2.01, 9.16]], "Ti": [[0.87, 0.32, 1.75], [7.52, 2.73, 9.65], [8.08, 4.47, 6.94], [0.98, 7.6, 3.48], [3.78, 2.43, 3.97], [1.56, 8.41, 0.36], [7.96, 10.32, 0.52], [5.98, 10.34, 4.04], [10.52, 5.03, 5.2], [10.08, 5.36, 0.05], [1.43, 3.59, 1.38], [0.26, 7.29, 8.0]], "Zr": [[4.52, 10.51, 1.19], [9.1, 10.64, 3.8], [2.62, 5.54, 9.74], [3.79, 5.33, 2.58], [8.71, 10.42, 7.85], [3.57, 0.04, 6.29], [4.19, 8.63, 9.13], [8.76, 7.66, 5.05], [0.09, 3.03, 8.53], [6.63, 5.08, 4.1], [2.77, 4.52, 6.67]]}}, "density": {"method": "The volume that VASP's r²SCAN+rVV10 gave after the learned potential's quench.", "known_error": "It was 4% from the measured density (root mean square) in 45 oxide glasses and dense films.", "g_per_cm3": 5.6}, "thermal_conductivity": {"method": "Calculated by the harmonic theory of Allen and Feldman, in r²SCAN+rVV10 without spin, by our plane-wave PAW DFT code. That relaxed the cell's atoms again at its volume, to 0.003 eV/Å, and found its force constants by perturbation theory, at 500 eV and Γ. They were interpolated to 4×4×4 wavevectors, with the long-ranged forces of the Born charges. A mode's diffusivity sums its couplings to the others by the heat flux, and we gave that sum's delta function a Gaussian's standard deviation of 1.2 meV, which is four spacings of the lower half of the modes. The modes have Bose–Einstein statistics, and the structure is frozen at every temperature. Anharmonicity, the long free paths of sound waves, any electrons' heat and a film's interfaces are left out.", "known_error": "It usually reads low, and it failed its check on films. For about 55 bulk oxide glasses at room temperature, it gave a median 0.8 of the measured value, and 0.65 to 1.1 for eight in ten. About a quarter of those were measured as diffusivities, which we multiplied by our own heat capacities. For 19 oxide and nitride films the median was 0.8 too, but that range was 0.5 to 1.6, and it predicted the changes between one laboratory's films no better than assuming none. In–Zn and In–Ga–Zn oxides read 0.45 to 0.75, and no oxide of Hf or Zr could be checked. Other temperatures are nearly unchecked, and the cold values can be much lower still, as Si₃N₄'s was at 100 K.", "at_300_k_w_per_m_k": 0.918, "along_x_y_and_z_at_300_k_w_per_m_k": [0.864, 0.968, 0.922], "by_temperature_w_per_m_k": {"100 K": 0.421, "150 K": 0.605, "200 K": 0.743, "250 K": 0.844, "300 K": 0.918, "400 K": 1.01, "500 K": 1.07, "600 K": 1.1}}, "dielectric_response": {"method": "Perturbation theory in r²SCAN+rVV10 by our DFT code, on a shifted 2×2×2 mesh, with the ions' part from the harmonic modes at Γ. One soft mode can dominate that part in a cell.", "known_error": "These weren't themselves checked against measurements. In 356 oxide cells both constants were a median 2% above those of a method in VASP, whose static constant erred by about 25% against measured oxides. That one was 1.6 to 1.8 times too high for five of nine films with much La or Zr, and only 0.4 to 0.6 of the four highest measured constants, those of Nb₂O₅, SrTa₂O₆, LaLuO₃ and a bismuth borate.", "electronic_dielectric_constant": 4.82, "static_dielectric_constant": 21.5, "mean_born_charges_e": {"O": -2.56, "Ta": 6.21, "Ti": 5.03, "Zr": 5.38}}, "run_times": ["r²SCAN+rVV10 relaxation, perturbation theory with a field and Allen–Feldman sums in our DFT code (97 atoms): 544 s on 16 vCPUs (AMD EPYC)."]}